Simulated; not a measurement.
{"formula": "LaPO4", "space_group": "P2_1/c", "property": "the electronic and static permittivities, Born charges and optical vibrations at Γ", "method": {"name": "the dielectric response, starting from the crystal as relaxed in r²SCAN0", "program": "our DFT code", "run_in": "r²SCAN0", "as_run": ["Our DFT code calculated the response to a field and the vibrations at Γ by perturbation theory in r²SCAN0, for the relaxed crystal. The force constants come from a coarser k-mesh than usual, and are corrected by the change that r²SCAN shows between the two."], "by_quantity": ["birefringence: r²SCAN0, of the electrons alone, at long wavelengths; in size", "refractive index: r²SCAN0, of the electrons alone, at long wavelengths"], "in_general": "Perturbation theory gives the electronic permittivity and, except in most magnets, the Born charges. Where it can't take the ground state's functional, another stands in. Harmonic vibrations give the ions' part. Against measurements, r²SCAN's electronic permittivity was typically 5% off (HSE06's 2%), at worst 31% high or 66% low, and the top frequency 3%. Across 120 crystals, r²SCAN's static permittivity was typically 4% off below 20, and 21% above. Our DFT code gives the electrons' response and force constants. A repeat uses VASP. Our own scripts take slopes where runs give only forces or Berry phases, impose symmetry and sum rules, find the modes, and apply Gonze and Lee's formulas."}, "notes": ["Our DFT code calculated the response to a field and the vibrations at Γ by perturbation theory in r²SCAN0, for the relaxed crystal. The force constants come from a coarser k-mesh than usual, and are corrected by the change that r²SCAN shows between the two."], "structure": {"cell": {"a": 6.485, "b": 7.067, "c": 8.261, "beta": 126.42}, "sites": [["La", "4e", 0.1821, 0.1599, 0.2827], ["P", "4e", 0.3073, 0.6637, 0.1951], ["O", "4e", 0.1172, 0.6701, 0.6195], ["O", "4e", 0.1959, 0.5079, 0.2502], ["O", "4e", 0.3285, 0.6073, 0.0267], ["O", "4e", 0.4203, 0.2153, 0.1298]], "relaxed_in": "r²SCAN0", "starting_structure": "a measured one from the Crystallography Open Database"}, "values": {"electronic_permittivity": 3.07, "static_permittivity": 11.0, "refractive_index": 1.753, "birefringence": 0.052, "lowest_optical_vibration_at_Γ_in_cm⁻¹": 90, "highest_vibration_at_Γ_without_the_longitudinal_shift_in_cm⁻¹": 1129, "highest_vibration_at_Γ_with_the_longitudinal_shift_in_cm⁻¹": 1210}, "notes_on_the_results": {"notes": ["Electronic permittivity ε∞, with the ions held: 3.01 along b, and from 3.02 to 3.19 in the plane of a and c, with a mean of 3.07. Well below the gap and above the vibrations, the mean gives a refractive index of 1.753, and the birefringence is 0.052.", "Born charges in e, as means over directions: La +4.18, P +3.62 (principal values +3.34, +3.42 and +4.11), O1 −1.97 (principal values −2.57, −1.77 and −1.56), O2 −1.96 (principal values −2.86, −1.93 and −1.09), O3 −1.95 (principal values −2.72, −1.86 and −1.27), O4 −1.93 (principal values −2.76, −1.97 and −1.06).", "Static permittivity, with the ions free and the cell held: 10.3 along b, and from 10.8 to 12.0 in the plane of a and c, with a mean of 11.0. Of the 7.96 that the ions add to the mean, 1.76 comes from the vibration at 204 cm⁻¹ (kinetic energy 46% O and 45% La), 1.03 from that at 153 cm⁻¹ (74% O and 16% La) and 1.02 from that at 177 cm⁻¹ (72% O and 20% La). The lowest vibration that adds 0.1 or more is at 93 cm⁻¹ (80% La and 15% O), and adds 0.16. The polar vibrations' mean frequency, weighted by what each adds and taken over inverse squares, is 182 cm⁻¹.", "Optical vibrations at Γ, without the longitudinal shift, run from 90 to 1129 cm⁻¹, and number 69. The lowest one's kinetic energy is 79% La and 15% O, and the highest one's 57% O and 42% P. With the field that a long polar wave brings, the highest frequency in any direction is 1210 cm⁻¹."]}, "run_times": {"this_calculation": ["Our DFT code, r²SCAN0 DFPT Γ-point phonons with their ground state (24 atoms, 12 k-points): 51 min on 16 vCPUs (AMD EPYC).", "Our DFT code, r²SCAN DFPT Γ-point phonons with their ground state, 2 runs (24 atoms): 14 min (36 k-points) and 16 min (12 k-points) on 16 vCPUs (Intel Xeon).", "Our DFT code, r²SCAN0 single point (24 atoms, 8 k-points): 41 s on 16 vCPUs (Intel Xeon).", "Our DFT code, r²SCAN0 DFPT permittivity and Born charges with their ground state (24 atoms, 8 k-points): 3.1 min on 16 vCPUs (AMD EPYC).", "Together these used 23 vCPU-hours."]}}